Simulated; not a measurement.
{"material": "amorphous Tm₀.₈Si₀.₂O₁.₃₇N₀.₁₅ on 4H-SiC", "family": "amorphous insulators on GaN and silicon carbide", "design": {"channel": "4H-SiC", "host": "Tm", "guest": "Si", "share": 0.2, "nitrogen": 0.1}, "what": "one cell of amorphous Tm₀.₈Si₀.₂O₁.₃₇N₀.₁₅", "formula": "Tm32N6O55Si8", "method": "Quenched from the melt with the learned potential PET-MAD, which also gave the vibrations, and relaxed with its cell in r²SCAN (our DFT code). The gap with vibrations is from one snapshot, so its difference from the gap at rest is noisy. A gap is at Γ. It passes over one filled level for every 20 anions, and up to as many empty ones that are spread over fewer than ten atoms. The optical permittivity is from r²SCAN in VASP.", "check_against_measurements": {"summary": "Barriers for holes were compared with 18 photoemission values from three groups, mostly of simple oxides on GaN. A change of insulator within one group's values was 0.63 eV off, against 1.03 eV for predicting no change, but among the metal oxides alone it was hardly better than predicting no change. Barriers for electrons failed the same check (1.6 eV off, no better than no change), and oxynitrides, the interface's own dipole and the other properties are unchecked.", "properties": {"barrier for holes": {"bar": "missed, with an error in a change of 0.63 eV, where 0.5 was allowed and predicting no change gives 1.03", "least_change_taken_as_resolved": "0.65 eV"}}, "failed": {"barrier for electrons": "an error in a change of 1.63 eV, against a bar of 0.50 and 1.60 for predicting no change"}}, "known_limit": "Against 12 measured cases on GaN and SiC, ten of this method's conduction edges were within about 0.8 eV, as often high as low. MgO's was about 3 eV too low, and that of an oxide of Al and Ti 1.5 eV too high. So a change in the barrier for electrons between insulators was no better than predicting none. Where our DFT code holds a lanthanide's 4f shell in the core, it uses pslibrary's PAW files with an added f projector. That projector was set by agreement with VASP, so a repeat in VASP isn't wholly independent.", "caveats": ["The learned potential treated Tm as Lu. DFT has Tm with its 4f shell in the core, so the edges leave out any 4f levels.", "By our own rule, a cell is partly crystallised if its cations' strongest Bragg peak is over half a perfect crystal's. Glassy ones have 0.15 to 0.4 of it, and some lie between.", "The hybrid's gaps of these glasses can miss those of real films by about 2 eV either way. Silica's is 9.9 eV against a measured 8.9 (Afanas'ev and Stesmans, 2000), and MgO's barriers on GaN are 2.3 eV for holes and 0.1 for electrons, against a measured 1.2 and 2.8 (Supardan and colleagues, 2019)."], "quench_ps": 14.1, "partly_crystallised": false, "density_g_cm3": 8.043, "optical_permittivity_zz": 3.703, "gap_ev": {"r2scan": 3.815, "hse06": 4.647, "dielectric_dependent_pbe0": 5.549, "dielectric_dependent_pbe0_with_vibrations": 5.293}, "cations": {"Si": {"anions_around": 4.0, "median_bond_angstrom": 1.658}, "Tm": {"anions_around": 6.375, "median_bond_angstrom": 2.26}}, "largest_force_left_ev_angstrom": 0.041, "structure_from_learned_potential": {"lattice_angstrom": [[11.102, 0.0, 0.0], [0.0, 11.102, 0.0], [0.0, 0.0, 11.102]], "sites_fractional": [["O", 0.0032, 0.603, 0.3591], ["O", 0.5141, 0.6793, 0.8131], ["O", 0.2028, 0.3868, 0.8317], ["O", 0.6198, 0.1642, 0.8463], ["Tm", 0.9969, 0.1317, 0.1046], ["O", 0.7723, 0.9761, 0.8169], ["O", 0.5259, 0.9472, 0.9039], ["O", 0.2644, 0.91, 0.3566], ["N", 0.9584, 0.4938, 0.7814], ["Si", 0.8682, 0.8921, 0.5064], ["Tm", 0.8348, 0.1843, 0.3615], ["O", 0.221, 0.9256, 0.9868], ["O", 0.5485, 0.7579, 0.5952], ["Si", 0.5534, 0.0956, 0.272], ["O", 0.3205, 0.0387, 0.5672], ["O", 0.0006, 0.4314, 0.5299], ["Si", 0.5164, 0.0684, 0.8114], ["O", 0.2438, 0.6542, 0.2866], ["Tm", 0.5639, 0.7471, 0.1929], ["O", 0.9026, 0.969, 0.0415], ["Tm", 0.3413, 0.3082, 0.7037], ["Tm", 0.3151, 0.4899, 0.9397], ["Tm", 0.4131, 0.6215, 0.6432], ["Tm", 0.9096, 0.6801, 0.7389], ["O", 0.8168, 0.8118, 0.6203], ["Tm", 0.8264, 0.4102, 0.66], ["Tm", 0.6991, 0.9717, 0.0193], ["Tm", 0.7268, 0.1275, 0.6873], ["O", 0.2789, 0.4601, 0.5572], ["O", 0.7354, 0.2707, 0.5458], ["Tm", 0.0197, 0.3339, 0.8811], ["N", 0.0034, 0.3631, 0.0764], ["O", 0.635, 0.9988, 0.2033], ["Tm", 0.362, 0.5181, 0.3709], ["Si", 0.3151, 0.6691, 0.1563], ["O", 0.4477, 0.4632, 0.7875], ["Si", 0.5713, 0.5395, 0.8332], ["Tm", 0.4205, 0.8799, 0.4944], ["Tm", 0.5651, 0.4429, 0.1499], ["Tm", 0.0928, 0.7737, 0.0318], ["O", 0.0881, 0.9883, 0.7178], ["Tm", 0.2261, 0.0499, 0.8407], ["N", 0.3873, 0.7954, 0.1123], ["O", 0.3922, 0.3667, 0.0583], ["Tm", 0.8804, 0.8503, 0.2105], ["Tm", 0.6579, 0.6728, 0.4473], ["Tm", 0.651, 0.829, 0.7435], ["Tm", 0.1327, 0.7499, 0.4088], ["O", 0.5619, 0.0109, 0.6814], ["O", 0.8946, 0.2321, 0.7371], ["O", 0.2602, 0.6449, 0.7792], ["O", 0.6753, 0.4936, 0.7448], ["O", 0.6368, 0.2091, 0.316], ["O", 0.0261, 0.7911, 0.8468], ["O", 0.1676, 0.2487, 0.6415], ["O", 0.4867, 0.0576, 0.4042], ["N", 0.2133, 0.618, 0.0537], ["O", 0.1724, 0.1161, 0.1838], ["O", 0.7606, 0.7086, 0.8483], ["O", 0.4497, 0.2464, 0.5492], ["Tm", 0.1073, 0.0294, 0.3523], ["Si", 0.38, 0.1344, 0.4801], ["O", 0.321, 0.8981, 0.7677], ["O", 0.0592, 0.6785, 0.6051], ["Tm", 0.1726, 0.8075, 0.6927], ["O", 0.8048, 0.8262, 0.3913], ["O", 0.2907, 0.7389, 0.5402], ["Tm", 0.2997, 0.9602, 0.1717], ["Tm", 0.585, 0.3484, 0.4532], ["O", 0.2783, 0.1892, 0.3907], ["O", 0.5288, 0.794, 0.3652], ["O", 0.0836, 0.8512, 0.2157], ["O", 0.3895, 0.1458, 0.8107], ["O", 0.7619, 0.439, 0.0993], ["O", 0.5866, 0.5385, 0.9773], ["O", 0.0169, 0.8978, 0.4841], ["O", 0.8313, 0.2169, 0.1606], ["O", 0.4586, 0.3666, 0.3045], ["O", 0.6457, 0.5863, 0.2693], ["Tm", 0.127, 0.5154, 0.6803], ["Tm", 0.9516, 0.9708, 0.8589], ["O", 0.4329, 0.1125, 0.187], ["O", 0.0236, 0.1816, 0.4418], ["O", 0.5164, 0.5287, 0.4965], ["N", 0.8983, 0.3893, 0.3093], ["Tm", 0.3832, 0.8003, 0.9116], ["O", 0.2073, 0.412, 0.2918], ["Tm", 0.7805, 0.6272, 0.0204], ["Tm", 0.0754, 0.5223, 0.1867], ["Tm", 0.1497, 0.3266, 0.4559], ["Si", 0.87, 0.3598, 0.1574], ["N", 0.7215, 0.7965, 0.0929], ["O", 0.9511, 0.667, 0.1053], ["O", 0.8026, 0.5375, 0.4987], ["O", 0.4284, 0.5794, 0.1866], ["Si", 0.9202, 0.4954, 0.4178], ["O", 0.0568, 0.1344, 0.915], ["O", 0.8365, 0.035, 0.5388], ["Tm", 0.3124, 0.2692, 0.2011], ["Tm", 0.017, 0.1359, 0.6239], ["O", 0.93, 0.0362, 0.2751]]}, "structure_after_r2scan": {"lattice_angstrom": [[11.003, -0.308, -0.034], [-0.308, 10.91, -0.235], [-0.034, -0.235, 11.356]], "sites_fractional": [["O", 0.9972, 0.6015, 0.3583], ["O", 0.5226, 0.6823, 0.8189], ["O", 0.2079, 0.3742, 0.8387], ["O", 0.6258, 0.1865, 0.8201], ["Tm", 0.9935, 0.1296, 0.1051], ["O", 0.781, 0.9925, 0.7891], ["O", 0.5446, 0.9601, 0.9051], ["O", 0.2568, 0.916, 0.3765], ["N", 0.9625, 0.4918, 0.7839], ["Si", 0.8641, 0.8821, 0.4986], ["Tm", 0.8308, 0.1743, 0.3618], ["O", 0.2279, 0.9178, 0.9917], ["O", 0.5472, 0.7663, 0.6063], ["Si", 0.5448, 0.0926, 0.2767], ["O", 0.3273, 0.0848, 0.5858], ["O", 0.9881, 0.4323, 0.5244], ["Si", 0.5229, 0.0758, 0.8115], ["O", 0.2481, 0.6593, 0.2832], ["Tm", 0.5615, 0.7522, 0.2148], ["O", 0.8984, 0.9577, 0.0398], ["Tm", 0.3493, 0.2844, 0.6996], ["Tm", 0.3304, 0.4815, 0.9426], ["Tm", 0.4091, 0.6239, 0.6413], ["Tm", 0.9055, 0.672, 0.7317], ["O", 0.81, 0.7961, 0.6058], ["Tm", 0.8319, 0.4038, 0.6538], ["Tm", 0.7006, 0.9632, 0.046], ["Tm", 0.7262, 0.1268, 0.6688], ["O", 0.2682, 0.4937, 0.5326], ["O", 0.7376, 0.2658, 0.5322], ["Tm", 0.017, 0.3299, 0.8833], ["N", 0.9916, 0.353, 0.0772], ["O", 0.6178, 0.9805, 0.22], ["Tm", 0.3797, 0.5312, 0.3632], ["Si", 0.3137, 0.6659, 0.1515], ["O", 0.4519, 0.4585, 0.7723], ["Si", 0.5747, 0.5407, 0.8235], ["Tm", 0.4277, 0.8982, 0.5212], ["Tm", 0.5609, 0.4389, 0.1441], ["Tm", 0.0946, 0.7598, 0.0212], ["O", 0.0939, 0.9924, 0.7266], ["Tm", 0.2268, 0.0523, 0.8652], ["N", 0.3925, 0.7961, 0.1146], ["O", 0.3916, 0.3516, 0.0546], ["Tm", 0.892, 0.8333, 0.2116], ["Tm", 0.6543, 0.6803, 0.4644], ["Tm", 0.6564, 0.8362, 0.7505], ["Tm", 0.1448, 0.7444, 0.4251], ["O", 0.5523, 0.0064, 0.6812], ["O", 0.9, 0.2335, 0.7249], ["O", 0.2666, 0.6476, 0.7847], ["O", 0.6932, 0.5224, 0.7427], ["O", 0.6359, 0.2099, 0.3114], ["O", 0.0341, 0.7834, 0.8418], ["O", 0.1644, 0.2818, 0.6315], ["O", 0.4797, 0.0652, 0.4085], ["N", 0.2103, 0.6048, 0.0516], ["O", 0.1688, 0.1139, 0.1842], ["O", 0.7868, 0.7492, 0.8598], ["O", 0.4586, 0.277, 0.5357], ["Tm", 0.1046, 0.0313, 0.3518], ["Si", 0.3821, 0.1567, 0.4765], ["O", 0.329, 0.9087, 0.7797], ["O", 0.0614, 0.6724, 0.6106], ["Tm", 0.1756, 0.8089, 0.7044], ["O", 0.7966, 0.816, 0.3823], ["O", 0.2928, 0.7563, 0.5558], ["Tm", 0.2864, 0.9455, 0.1835], ["Tm", 0.608, 0.3744, 0.435], ["O", 0.2737, 0.1946, 0.3904], ["O", 0.5083, 0.7835, 0.3874], ["O", 0.0948, 0.8548, 0.2006], ["O", 0.3952, 0.148, 0.8258], ["O", 0.7562, 0.4345, 0.1035], ["O", 0.5869, 0.5251, 0.9641], ["O", 0.0129, 0.89, 0.476], ["O", 0.8152, 0.1988, 0.1534], ["O", 0.4611, 0.3683, 0.2986], ["O", 0.6212, 0.5746, 0.2921], ["Tm", 0.1341, 0.5059, 0.685], ["Tm", 0.9437, 0.9559, 0.8583], ["O", 0.4274, 0.1065, 0.192], ["O", 0.0208, 0.18, 0.4442], ["O", 0.5167, 0.5337, 0.506], ["N", 0.8887, 0.3774, 0.3058], ["Tm", 0.3889, 0.8053, 0.9143], ["O", 0.2079, 0.4131, 0.2828], ["Tm", 0.7792, 0.6257, 0.0082], ["Tm", 0.0728, 0.5164, 0.1874], ["Tm", 0.1468, 0.3414, 0.4473], ["Si", 0.8574, 0.3471, 0.1552], ["N", 0.7196, 0.7832, 0.1049], ["O", 0.9485, 0.6598, 0.1029], ["O", 0.7867, 0.5236, 0.4883], ["O", 0.4268, 0.5768, 0.1703], ["Si", 0.9109, 0.4899, 0.4134], ["O", 0.0516, 0.1306, 0.9208], ["O", 0.8319, 0.0254, 0.5286], ["Tm", 0.3107, 0.2659, 0.2017], ["Tm", 0.0275, 0.1352, 0.6235], ["O", 0.9266, 0.0288, 0.2704]]}, "run_times": ["r²SCAN and HSE06 on the channel's crystal in our DFT code (8 atoms): 8 s on 16 vCPUs (Intel Xeon).", "melt, quench and vibrations of the glass with PET-MAD, 6 runs (101 atoms): 1,904 to 4,899 s each on 4 vCPUs (AMD EPYC).", "r²SCAN relaxation of the glass in our DFT code, 6 runs (101 atoms): 427 to 853 s each on 16 vCPUs (Intel Xeon).", "levels of the glass in our DFT code, once with HSE06 and twice with dielectric-dependent PBE0, 6 runs (101 atoms): 303 to 418 s each on 16 vCPUs (Intel Xeon).", "melt and quench of the insulator on the channel with PET-MAD, 10 runs (278 atoms): 1,400 to 1,876 s each on 16 vCPUs (AMD EPYC).", "r²SCAN relaxation of the stack in our DFT code, 10 runs (374 atoms): 237 to 571 s each on 16 vCPUs (Intel Xeon)."]}